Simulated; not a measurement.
{"formula": "Nb12PtSn3", "space_group": "Pmmm", "property": "Mössbauer parameters", "of": {"nucleus": "119Sn"}, "method": {"name": "r²SCAN", "program": "dft", "known_error": "In our tests its isomer shifts missed 27 measured ones by 0.12 mm/s on average, and its splittings were typically a quarter off, and too large for tin(II)."}, "notes": ["The parameters are for atoms at rest. Velocities are for the γ ray of 23.87 keV. The splitting has the sign of eQVzz, for the excited level's tabulated quadrupole moment Q of −132 mb (Stone, IAEA, INDC(NDS)-0833, 2021). A site's number counts its element's sites in the structure's order.", "The isomer shift is against CaSnO₃ or SnO₂, from the density at the nucleus by a straight line that is fitted to the measured shifts of 27 sites. How well it ranks similar crystals hasn't been tested.", "Spin–orbit coupling is left out, which can move the gradients at and beside Pt and Sn. In our tests it moved some heavy elements' by next to nothing, and Bi's in Bi₂Se₃ by over half."], "values": {"sites": {"Sn1": {"isomer_shift_mm_per_s": 1.39, "quadrupole_splitting_mm_per_s": -0.2, "Vzz_1e21_V_per_m2": 2.29, "asymmetry": 0.5, "Vzz_axis": "along c"}, "Sn2": {"isomer_shift_mm_per_s": 1.42, "quadrupole_splitting_mm_per_s": -0.07, "Vzz_1e21_V_per_m2": 0.8, "asymmetry": 0.65, "Vzz_axis": "along c"}}, "mean_isomer_shift_mm_per_s": 1.41}, "structure": {"cell": {"a": 5.24, "b": 5.272, "c": 10.587}, "sites": [["Nb", "2m", 0, 0.2564, 0], ["Nb", "2n", 0, 0.2428, 0.5], ["Nb", "2s", 0.5, 0, 0.1168], ["Nb", "2s", 0.5, 0, 0.3703], ["Nb", "4x", 0.2519, 0.5, 0.2446], ["Pt", "1f", 0.5, 0.5, 0], ["Sn", "1h", 0.5, 0.5, 0.5], ["Sn", "2q", 0, 0, 0.2504]], "relaxed_in": "r²SCAN", "starting_structure": "a calculated one, made by putting other elements into a structure from the Materials Project or the Crystallography Open Database and relaxing it with the learned potential PET-OMat"}, "ground_state": {"method": "r²SCAN", "program": "dft", "energy_above_hull_meV_per_atom": 10, "magnetic_order": "none"}, "notes_on_the_results": {"notes": ["By Löwdin's projections, Sn1's valence shell holds 1.19 s and 3.03 p electrons, of which the p orbital along the axis of Vzz holds 1.00 electrons, and the two across it 1.01 each on average; Sn2's valence shell holds 1.18 s and 2.98 p electrons, of which the p orbital along the axis of Vzz holds 0.99 electrons, and the two across it 1.00 each on average. These counts move charge from anions to cations, so they compare only between sites with like neighbours, and to about 0.03 electron. In our tests an imbalance of under 0.2 electron followed the gradient poorly. In a few test crystals an s electron was worth about +3.6 mm/s of shift, and a p electron −0.4."]}, "run_times": {"this_property": ["r²SCAN single point with electric field gradients, 2 runs (16 atoms): 14 s (294 k-points) and 20 s (648 k-points) on 16 vCPUs (AMD EPYC).", "r²SCAN single point (16 atoms, 294 k-points): 18 s on 16 vCPUs (AMD EPYC).", "Together these used 14 vCPU-minutes."]}}